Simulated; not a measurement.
{"formula": "Y3Zn2Ga", "space_group": "P4/mmm", "property": "electric field gradients and quadrupole couplings", "method": {"name": "r²SCAN", "program": "dft", "known_error": "In our tests on 74 crystals, 83 quadrupole couplings of various elements lay typically 10% from the measured ones, and within 25% four times in five, though small ones can be far off."}, "notes": ["The gradients are for atoms at rest. Vzz is the tensor's principal value of largest size. A coupling is the size of eQVzz/h, for the isotope's tabulated quadrupole moment Q (Stone, IAEA, INDC(NDS)-0833, 2021). A site's number counts its element's sites in the structure's order."], "caution": "Some of these results are doubtful; see the notes after them.", "values": {"sites": {"Y1": {"Vzz_1e21_V_per_m2": 0.17, "asymmetry": 0.0}, "Y2": {"Vzz_1e21_V_per_m2": -0.69, "asymmetry": 0.0}, "Zn": {"Vzz_1e21_V_per_m2": 0.9, "asymmetry": 0.0, "isotope": "67Zn", "quadrupole_coupling_size_MHz": 2.65, "highest_NQR_line_MHz": 0.794}, "Ga": {"Vzz_1e21_V_per_m2": -3.0, "asymmetry": 0.0, "Vzz_axis": "along c", "isotope": "69Ga", "quadrupole_coupling_size_MHz": 12.4, "highest_NQR_line_MHz": 6.21}}}, "structure": {"cell": {"a": 3.562, "c": 10.732}, "sites": [["Y", "1a", 0, 0, 0], ["Y", "2g", 0, 0, 0.3319], ["Zn", "2h", 0.5, 0.5, 0.1633], ["Ga", "1d", 0.5, 0.5, 0.5]], "relaxed_in": "r²SCAN", "starting_structure": "a calculated one from the Alexandria database"}, "ground_state": {"method": "r²SCAN", "program": "dft", "energy_above_hull_meV_per_atom": 32, "magnetic_order": "none"}, "notes_on_the_results": {"notes": ["By Löwdin's projections, Ga's p orbital along the axis of Vzz holds 0.95 electrons, and the two across it 0.80 each on average. These counts move charge from anions to cations, so they compare only between sites with like neighbours, and to about 0.03 electron. In our tests an imbalance of under 0.2 electron followed the gradient poorly.", "At Y1, Y2 and Zn, a coarser mesh of k-points may change the gradient by up to a quarter, or by 0.04 × 10²¹ V/m² where it is small.", "The remaining notes are on the crystal's structure and ground state.", "Another structure of this formula, one from Alexandria in space group P-3m1, lies 11 meV per atom below the crystal."]}, "run_times": {"this_property": ["r²SCAN single point with electric field gradients (6 atoms, 2,890 k-points): 11 s on 16 vCPUs (AMD EPYC).", "r²SCAN single point with electric field gradients (6 atoms, 1,296 k-points): 13 s on 4 vCPUs (AMD EPYC).", "r²SCAN single point (6 atoms, 600 k-points): 12 s on 4 vCPUs (AMD EPYC).", "Together these used 4.6 vCPU-minutes."]}}